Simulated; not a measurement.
{"formula": "LaFeNi3Cu", "space_group": "P-6m2", "property": "Bader charges", "method": {"name": "r²SCAN, with Bader's analysis of the density", "program": "our DFT code", "known_error": "In our tests on over 100 crystals, our DFT code's and VASP's mean charges of an element differed by 0.01 e in the median, and by about 0.3 e at most, in perchlorates, where our DFT code's match a calculation with all the electrons."}, "notes": ["A Bader charge is not an oxidation state: in a salt it's usually smaller, and in an alloy it also counts how the atoms share the space.", "Our own script averages the atoms' charges, and gives any maximum of the density on a bond between two like atoms of a non-metal or metalloid to those atoms.", "Electrons between the atoms, as in an electride, count as an atom's unless the density has a maximum there.", "The remaining notes are on the crystal's structure and ground state.", "r²SCAN puts the magnetic metals Cr, Fe and Co too low in energy beside many of their compounds, so one that has been made can seem unstable, most of all where that element is among its competing phases.", "r²SCAN can give a metal moments that are too large, or that the real one lacks, and can choose the wrong order."], "structure": {"cell": {"a": 5.113, "c": 3.887}, "sites": [["La", "1a", 0, 0, 0], ["Fe", "1c", "1/3", "2/3", 0], ["Ni", "3k", 0.4997, 0.5003, 0.5], ["Cu", "1e", "2/3", "1/3", 0]], "relaxed_in": "r²SCAN", "starting_structure": "a calculated one from the Materials Project"}, "values": {"mean_charges_e": {"La": 1.44, "Fe": 0.14, "Ni": -0.43, "Cu": -0.29}, "mean_basin_volumes_Å3": {"La": 20.0, "Fe": 12.6, "Ni": 14.2, "Cu": 12.8}}, "ground_state": {"method": "r²SCAN", "program": "our DFT code", "energy_above_hull_meV_per_atom": 53, "magnetic_order": "ferromagnetic"}, "run_times": {"this_property": ["Our DFT code, r²SCAN single point with Bader charges (6 atoms, 1,300 k-points, spin-polarised): 2.1 min on 4 vCPUs (AMD EPYC)."]}}